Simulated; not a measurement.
{"formula": "BiCuOS", "space_group": "P4/nmm", "property": "band gap under pressure", "method": {"name": "r²SCAN, from cells of slightly less and more volume with the shape and atoms relaxed, at 0 K", "program": "dft", "known_error": "In our tests of r²SCAN on nine mostly stiff crystals without moments, the gap's dE/d ln V was on average 1.0 eV from the measured one and its dE/dP 7 meV per GPa, though a soft crystal's error per GPa can be many times that."}, "notes": ["The remaining notes are on the crystal's structure and ground state.", "The ground state's two gaps alone don't show whether spin–orbit coupling has inverted the bands.", "r²SCAN puts Cu's and Ag's filled d levels too high, so such a compound's gap is typically 0.6 to 1.1 eV too narrow, and can close.", "With spin–orbit coupling a gap in r²SCAN is usually too narrow, unless the bands are inverted, so it needn't be nearer the real one than the gap without."], "caution": "Some of these results are doubtful; see the notes after them.", "values": {"gap_slope_with_pressure_meV_per_GPa": 45.9, "gap_slope_with_log_volume_eV": -4.3, "least_direct_gap_slope_with_log_volume_eV": -5.62, "hydrostatic_bulk_modulus_GPa": 93.5}, "structure": {"origin_choice": 2, "cell": {"a": 3.858, "c": 8.624}, "sites": [["Bi", "2c", 0.25, 0.25, 0.3525], ["Cu", "2a", 0.75, 0.25, 0], ["O", "2b", 0.75, 0.25, 0.5], ["S", "2c", 0.25, 0.25, 0.8353]], "relaxed_in": "r²SCAN", "starting_structure": "a calculated one, made by putting other elements into a structure from the Materials Project or the Crystallography Open Database and relaxing it with the learned potential PET-OMat"}, "ground_state": {"method": "r²SCAN", "program": "dft", "energy_above_hull_meV_per_atom": 0, "band_gap_eV": 0.76, "band_gap_with_spin_orbit_eV": 0.37, "magnetic_order": "none"}, "notes_on_the_results": {"notes": ["With 2% less and more volume (steps of 0.02 in ln V), and the shape and atoms relaxed, the pressure changes by +1.97 and −1.77 GPa, which is a bulk modulus of 93.5 GPa. Each 1% of volume changes a by 0.24% and c by 0.51%.", "The r²SCAN gap changes by +86 meV when squeezed and by −86 meV when stretched, so dE/d ln V is −4.30 eV and dE/dP is 45.9 meV per GPa.", "The least direct gap changes by +111 meV when squeezed and by −113 meV when stretched, so its dE/d ln V is −5.62 eV and its dE/dP is 60.1 meV per GPa.", "Spin–orbit coupling more than halves the gap in r²SCAN, so these values, which leave it out, may be far off."]}, "run_times": {"this_property": ["r²SCAN relaxation in a fixed cell, 5 runs (8 atoms, 294 k-points): from 12 s (1 step) to 22 s (3 steps) on 4 vCPUs (AMD EPYC), summing to 80 s.", "r²SCAN single point with band energies, 3 runs (8 atoms, 192 k-points): from 9 s (bands at 28 k-points) to 9 s (bands at 26 k-points) on 4 vCPUs (AMD EPYC), summing to 27 s.", "Together these used 7.1 vCPU-minutes."]}}